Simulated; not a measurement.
{"formula": "Mg3AuIn", "space_group": "C2/m", "property": "Mössbauer parameters", "of": {"nucleus": "197Au"}, "method": {"name": "r²SCAN", "program": "dft", "known_error": "Those of linear gold(I) were 11 to 38% too small, and those of square-planar gold(III) up to 1.9 mm/s off, most of all where the measured one is near zero."}, "notes": ["Spin–orbit coupling is left out, which can move the gradients at and beside Au and In. In our tests it moved some heavy elements' by next to nothing, and Bi's in Bi₂Se₃ by over half.", "The line was fitted to shifts from −1.47 to +2.45 mm/s, so one outside that range may be further off."], "values": {"sites": {"Au": {"isomer_shift_mm_per_s": null, "quadrupole_splitting_mm_per_s": 0.79, "Vzz_1e21_V_per_m2": 7.37, "asymmetry": 0.23, "Vzz_axis": "at 60° to its shortest bond (to Mg)"}}}, "structure": {"cell": {"a": 10.504, "b": 4.634, "c": 8.848, "beta": 89.75}, "sites": [["Mg", "4i", 0.0972, 0, 0.1479], ["Mg", "4i", 0.1259, 0, 0.5967], ["Mg", "4i", 0.3947, 0, 0.1351], ["Au", "4i", 0.2349, 0, 0.8824], ["In", "4i", 0.408, 0, 0.6272]], "relaxed_in": "r²SCAN", "starting_structure": "a calculated one from the Alexandria database"}, "ground_state": {"method": "r²SCAN", "program": "dft", "energy_above_hull_meV_per_atom": 64, "magnetic_order": "none"}, "notes_on_the_results": {"notes": ["The parameters are for atoms at rest. Velocities are for the γ ray of 77.3 keV. The splitting has the sign of eQVzz, for the ground level's tabulated quadrupole moment Q of +547 mb (Stone, IAEA, INDC(NDS)-0833, 2021).", "At Au the isomer shift comes out as +4.45 mm/s.", "By Löwdin's projections in the DFT code, Au's d orbitals hold 9.80 electrons, and dxy + dx²−y² − (dxz + dyz)/2 − dz² is 0.00, with z along the axis of Vzz. These counts move charge from anions to cations, so they compare only between sites with like neighbours, and to about 0.03 electron. A positive imbalance makes Vzz more positive, but uneven p orbitals, which aren't counted, often outweigh it.", "The isomer shift is against a source in Pt, from the density at the nucleus by a straight line that is fitted to the measured shifts of 12 sites. It misses those by nearly a fifth of their range, so the shift isn't given as a value."]}, "run_times": {"this_property": ["r²SCAN single point with electric field gradients (10 atoms, 1,920 k-points): 40 s on 16 vCPUs (Intel Xeon).", "r²SCAN single point with electric field gradients on a coarser k-mesh as a check (10 atoms, 864 k-points): 3.3 min on 4 vCPUs (Intel Xeon).", "r²SCAN single point (10 atoms, 432 k-points): 18 s on 16 vCPUs (Intel Xeon).", "Together these used 29 vCPU-minutes."]}}